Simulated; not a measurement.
{"series": "Capture at the levels of Ta_Si in SiGe, ordered as zinc blende (the real alloy is random)", "what_changes": "the charge", "about": "These values are gathered from the members' own records, and the series may have further members that aren't given here. A pair of members is compared in the methods that have both. The methods disagree on it if two put it in opposite orders, each by more than any stated margin, and it's otherwise too close to tell if one is within that margin. Signs are counted likewise. A percentage is null where the mean size is within the margin. Agreement between methods doesn't show that they're right.", "quantities": [{"quantity": "the level above the valence band, in eV", "methods_and_checks": ["DFT, in supercells of 120 to 224 sites, with the screened hybrid HSE06, r²SCAN with 1/ε∞ of exact exchange (DD-r²SCAN), the middle-range hybrid HISS and plain r²SCAN. Each has its own band edges and its own curves, along the line between the two charges' minima. A small v is a vacancy. HSE06's levels passed their lab check, missing 55 measured ones, mostly in Si, Ge and GaN, by 0.13 eV on average (10% of the gap), while HISS's and r²SCAN's failed it. HSE06's differences within a host missed by 0.14 eV, nearly their own mean size, its only three in oxides were about 0.4 eV too shallow, and no gate oxide or silicon nitride was checked."], "members": [{"member": "(+1/0)", "note": "Its own record has further notes. It's outside the gap in r²SCAN.", "HSE06": 0.1, "DD-r²SCAN": 0.09, "HISS": 0.18, "r²SCAN": -0.02}, {"member": "(0/-1)", "HSE06": 0.64, "DD-r²SCAN": 0.57, "HISS": 0.82, "r²SCAN": 0.41}], "agreement": {"margin": 0.03, "all methods": {"on_each_member's_sign": {"disagree": 0}, "on_each_pair's_order": {"disagree": 0}}, "DD-r²SCAN against HSE06": {"on_each_member's_sign": {"agree": 2, "disagree": 0}, "on_each_pair's_order": {"disagree": 0}, "mean_difference": -0.04, "mean_absolute_difference_as_percent_of_the_mean_size": 10.8, "mean_absolute_difference_in_changes_between_members_as_percent_of_their_mean_size": 11.1}, "HISS against HSE06": {"on_each_member's_sign": {"agree": 2, "disagree": 0}, "on_each_pair's_order": {"disagree": 0}, "mean_difference": 0.13, "mean_absolute_difference_as_percent_of_the_mean_size": 35.1, "mean_absolute_difference_in_changes_between_members_as_percent_of_their_mean_size": 18.5}, "r²SCAN against HSE06": {"on_each_member's_sign": {"disagree": 0}, "on_each_pair's_order": {"disagree": 0}, "mean_difference": -0.175, "mean_absolute_difference_as_percent_of_the_mean_size": 47.3, "mean_absolute_difference_in_changes_between_members_as_percent_of_their_mean_size": 20.4}}}, {"quantity": "the mean of the two charges' relaxation energies, in eV", "methods_and_checks": ["DFT, in supercells of 120 to 224 sites, with the screened hybrid HSE06, r²SCAN with 1/ε∞ of exact exchange (DD-r²SCAN), the middle-range hybrid HISS and plain r²SCAN. Each has its own band edges and its own curves, along the line between the two charges' minima. A small v is a vacancy. These missed their lab check: 20 in HSE06, mostly in GaN, were too large by 0.17 eV on average (53% of their mean), as an offset and not a factor, though changes within a host were good to 28%."], "members": [{"member": "(+1/0)", "note": "Its own record has further notes.", "HSE06": 0.03, "DD-r²SCAN": 0.03, "HISS": 0.04, "r²SCAN": 0.03}, {"member": "(0/-1)", "HSE06": 0.03, "DD-r²SCAN": 0.03, "HISS": 0.03, "r²SCAN": 0.03}], "agreement": {"margin": 0.03, "all methods": {"on_each_member's_sign": {"agree": 0, "disagree": 0, "too_close_to_tell": 2}, "on_each_pair's_order": {"agree": 0, "disagree": 0}}, "DD-r²SCAN against HSE06": {"on_each_member's_sign": {"agree": 0, "disagree": 0, "too_close_to_tell": 2}, "on_each_pair's_order": {"agree": 0, "disagree": 0}, "mean_difference": 0.0, "mean_absolute_difference_as_percent_of_the_mean_size": null, "mean_absolute_difference_in_changes_between_members_as_percent_of_their_mean_size": null}, "HISS against HSE06": {"on_each_member's_sign": {"agree": 0, "disagree": 0, "too_close_to_tell": 2}, "on_each_pair's_order": {"agree": 0, "disagree": 0}, "mean_difference": 0.005, "mean_absolute_difference_as_percent_of_the_mean_size": null, "mean_absolute_difference_in_changes_between_members_as_percent_of_their_mean_size": null}, "r²SCAN against HSE06": {"on_each_member's_sign": {"agree": 0, "disagree": 0, "too_close_to_tell": 2}, "on_each_pair's_order": {"agree": 0, "disagree": 0}, "mean_difference": 0.0, "mean_absolute_difference_as_percent_of_the_mean_size": null, "mean_absolute_difference_in_changes_between_members_as_percent_of_their_mean_size": null}}}, {"quantity": "the classical barrier to capturing a hole, in eV, where the level is in the gap and the curves give one under 2.5", "methods_and_checks": ["DFT, in supercells of 120 to 224 sites, with the screened hybrid HSE06, r²SCAN with 1/ε∞ of exact exchange (DD-r²SCAN), the middle-range hybrid HISS and plain r²SCAN. Each has its own band edges and its own curves, along the line between the two charges' minima. A small v is a vacancy. These missed their lab check: half of 16 in HSE06 were 0.12 to 2.3 eV where the measured activation energy is under 0.09, so a high one doesn't show that the real capture is slow."], "members": [{"member": "(+1/0)", "note": "Its own record has further notes.", "HSE06": 0.03, "DD-r²SCAN": 0.03}, {"member": "(0/-1)", "note": "HSE06's is over 2.5. DD-r²SCAN's and r²SCAN's rest on an extended curve."}]}]}